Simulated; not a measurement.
{"formula": "ScRe2", "space_group": "P6_3/mmc", "property": "surface energy and work function", "of": {"face": "(1 0 -1 0)", "termination": "Sc2Re, with 2 Re at 0.75 Å beneath it as cut"}, "method": {"name": "r²SCAN on a slab", "program": "dft", "known_error": "In our r²SCAN tests, work functions were 0.2 eV too low on average and up to 0.7 (37 faces of 16 crystals), and five elements' mean surface energies within 21% of measurement; compounds' are untested."}, "notes": ["The surface stress is rough: in our test on one face of a metal, it went from 0.8 to 1.9 N/m with the mesh and the thickness.", "The cut breaks 35.5 Sc–Re (3.05 to 3.09 Å), 8.9 Re–Re (2.55 Å) and 8.9 Sc–Sc (3.22 Å) bonds per nm², for the two new faces together.", "The slab is bare and stoichiometric. A learned potential (PET-OMat) chose its cut and starting positions, from which r²SCAN relaxed it. A reconstruction may have been missed, and no other thickness was tried.", "The values leave out spin–orbit coupling."], "structure": {"cell": {"a": 5.267, "c": 8.557}, "sites": [["Sc", "4f", "1/3", "2/3", 0.0622], ["Re", "2a", 0, 0, 0], ["Re", "6h", 0.8283, 0.6566, 0.25]], "relaxed_in": "r²SCAN", "starting_structure": "a measured one from the Crystallography Open Database", "slab": {"atoms": 36, "thickness_A": 13.7, "surface_cell": {"a": 5.27, "b": 8.56, "gamma": 90.0}}}, "values": {"surface_energy_J_per_m2": 2.68, "work_function_eV": 3.73, "tensile_surface_stress_averaged_over_directions_N_per_m": 2.0, "outer_atoms_move_out_from_slab_middle_A": {"Sc": -0.08, "Re": -0.23}}, "ground_state": {"method": "r²SCAN", "program": "dft", "energy_above_hull_meV_per_atom": 0, "magnetic_order": "none"}, "run_times": {"this_property": ["The learned potential PET-OMat, first guess at the structure, which DFT may not use (12 atoms): 8 s on 4 vCPUs (AMD EPYC).", "The learned potential PET-OMat, screening and relaxations of candidate slabs, 3 runs (at most 112 atoms): from 59 s (1 face) to 2.9 min (12 faces) on 16 vCPUs, summing to 5.0 min.", "r²SCAN relaxation in a fixed cell, 5 runs (cell with vacuum): from 19 s (24 atoms, 49 k-points, 6 steps) to 3.5 min (72 atoms, 16 k-points, 7 steps) on 16 vCPUs, summing to 7.7 min.", "r²SCAN single point, 9 runs: from 15 s (24 atoms, 121 k-points, cell with vacuum) to 2.0 min (72 atoms, 36 k-points, cell with vacuum) on 16 vCPUs, summing to 9.6 min.", "r²SCAN single point (12 atoms, 968 k-points): 27 s on 4 vCPUs (Intel Xeon).", "Together these used 6.0 vCPU-hours.", "These runs were for 5 cuts of its faces together."]}}